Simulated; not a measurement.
{"formula": "Pb3In2Br8", "space_group": "C2/m", "property": "spin–orbit splittings at the band edges", "method": {"name": "r²SCAN with spin–orbit coupling", "program": "dft", "known_error": "In our tests on 11 semiconductors with no atom heavier than tellurium, r²SCAN's split-off energies were typically 5% under the measured ones (in Carrier and Wei, arXiv:cond-mat/0403409), while its gaps are usually too narrow, and its spin splittings have had only one test against measurement (Sakano et al., arXiv:1205.3005)."}, "notes": ["The bands, and so the gap, were made self-consistent with spin–orbit coupling, with no atom moved.", "The crystal has an inversion, which with time reversal keeps every level twofold, so no band's spins are split.", "The ground state's gap with the coupling is from another run, whose band edges were sought in another way.", "The remaining notes are on the crystal's structure and ground state.", "Without spin–orbit coupling, the gap in r²SCAN+rVV10 of a halide of Tl or Pb is typically about 10% too narrow.", "With spin–orbit coupling a gap in r²SCAN+rVV10 is usually too narrow, so it needn't be nearer the real one than the gap without."], "structure": {"cell": {"a": 16.006, "b": 8.644, "c": 7.567, "beta": 108.3}, "sites": [["Pb", "2a", 0, 0, 0], ["Pb", "4h", 0, 0.2593, 0.5], ["In", "4i", 0.2647, 0, 0.8365], ["Br", "4i", 0.1152, 0, 0.4039], ["Br", "4i", 0.3812, 0, 0.5615], ["Br", "8j", 0.1126, 0.2462, 0.9048]], "relaxed_in": "r²SCAN+rVV10", "starting_structure": "a calculated one from the Open Quantum Materials Database"}, "values": {"r²SCAN_gap_without_the_coupling_eV": 2.5, "r²SCAN_gap_with_the_coupling_eV": 2.12, "valence_top_at": "Γ", "conduction_bottom_at": "Γ", "valence_spin_splitting_meV": 0, "valence_spin_splitting_coefficient_α_eV_Å": 0, "conduction_spin_splitting_meV": 0, "conduction_spin_splitting_coefficient_α_eV_Å": 0}, "ground_state": {"method": "r²SCAN+rVV10", "program": "dft", "energy_above_hull_meV_per_atom": 71, "magnetic_order": "none"}, "notes_on_the_results": {"notes": ["Without the coupling, neither edge is a threefold level that lies clear of the other bands, so no split-off energy is given."]}, "run_times": {"this_property": ["r²SCAN single point, 2 runs (13 atoms): 15 s (24 k-points) and 23 s (84 k-points) on 4 vCPUs (Intel Xeon).", "r²SCAN single point with band energies (13 atoms, 24 k-points, bands at 64 k-points): 12 s on 16 vCPUs (Intel Xeon).", "r²SCAN single point with band energies (13 atoms, 24 k-points, bands at 10 k-points): 9 s on 4 vCPUs (Intel Xeon).", "r²SCAN+SOC single point with band energies (13 atoms, 24 k-points, with a search for the band edges over many further k-points): 27 s on 16 vCPUs (Intel Xeon).", "Together these used 14 vCPU-minutes."]}}